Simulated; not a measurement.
{"formula": "HfSnSe3", "space_group": "P2_1/m", "property": "effective masses", "method": {"name": "r²SCAN+rVV10 without spin–orbit coupling or phonons, as the bare bands' conductivity masses, averaged over each edge's carriers at 300 K", "program": "The DFT code and BoltzTraP2 26.3.1"}, "notes": ["The layers lie in the ab plane.", "A carrier's mass is the harmonic mean over directions.", "The distance to the next band is the least at one k-point, among the states within 0.1 eV of the edge.", "Coordinates of k are in the reciprocal axes of the conventional cell."], "caution": "Some of these results are doubtful; see the notes after them.", "structure": {"cell": {"a": 7.398, "b": 3.824, "c": 9.493, "beta": 92.27}, "sites": [["Hf", "2e", 0.0688, 0.25, 0.1846], ["Sn", "2e", 0.4495, 0.25, 0.8005], ["Se", "2e", 0.0857, 0.25, 0.6723], ["Se", "2e", 0.3713, 0.25, 0.3446], ["Se", "2e", 0.7909, 0.25, 0.9845]], "relaxed_in": "r²SCAN+rVV10", "starting_structure": "a calculated one from the Alexandria database"}, "values": {"electron_mass_mₑ": 0.72, "electron_masses_by_direction_mₑ": {"along b": 0.3, "at 10° from the normal to the ab plane": 1.9, "at 10° from a": 3.2}, "electron_mass_within_layers_mₑ": 0.55, "electron_density_of_states_mass_mₑ": 1.8, "effective_density_of_conduction_states_at_300_K_per_cm3": 5.9e+19, "conduction_bottom_at": "near k = (0.19, 0, −0.1)", "distance_to_the_next_conduction_band_eV": 0.28, "hole_mass_mₑ": 0.45, "hole_masses_by_direction_mₑ": {"at 17° from a": 0.23, "at 17° from the normal to the ab plane": 0.77, "along b": 0.96}, "hole_mass_within_layers_mₑ": 0.39, "hole_density_of_states_mass_mₑ": 0.79, "effective_density_of_valence_states_at_300_K_per_cm3": 1.7e+19, "valence_top_at": "near k = (0.5, 0.03, 0)", "distance_to_the_next_valence_band_eV": 0.8}, "ground_state": {"method": "r²SCAN+rVV10", "program": "dft", "energy_above_hull_meV_per_atom": 81, "magnetic_order": "none"}, "notes_on_the_results": {"notes": ["The gap of these bands, 0.15 eV, is well under HSE06's with spin–orbit coupling, 0.34, so a light band's mass is probably too light.", "The remaining notes are on the crystal's structure and ground state.", "Another structure of this formula, one built by analogy with a form of HfSnS₃, in space group Pnma, lies 80 meV per atom below the crystal.", "In r²SCAN+rVV10, a gap as narrow as this crystal's is often half the real one, or less."], "on_the_method": {"known_error": "These bands' gap is far from HSE06's, which our tests don't cover, and a light band's mass can then be off by a factor of two or more."}}, "run_times": {"this_property": ["r²SCAN+rVV10 single point with band energies, 6 runs (10 atoms, 96 k-points): from 14 s (bands at 59 k-points) to 45 s (bands at 320 k-points) on 16 vCPUs (Intel Xeon), summing to 2.6 min.", "r²SCAN+rVV10 single point with band energies (10 atoms, 96 k-points, bands at 2 k-points): 28 s on 4 vCPUs (Intel Xeon).", "BoltzTraP2, band interpolation and Boltzmann transport (10 atoms, 3 bands, 736 irreducible k-points): 27 s on 4 vCPUs (Intel Xeon).", "Together these used 46 vCPU-minutes."]}}